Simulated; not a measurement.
{"series": "Guests put into the same voids of amorphous Ta₃₆Si₁₄N₅₀, in which only the guest changes", "guest": "Ag", "host": "amorphous Ta₃₆Si₁₄N₅₀", "what": "One extra Ag atom, put in turn into each cell's roomiest void and the roomiest that lies 4.5 Å or more from that, and the lowest way that was found out of the place in which it comes to rest. That can be the site of a host atom, which it has pushed away. These are single hops, often uphill or with neighbours moving too, and not a path across the film.", "method": "Plane-wave PAW DFT in our DFT code, in neutral cells at the host's own lattice, with a Gaussian smearing of 0.1 eV and no vibrational terms. r²SCAN relaxed the atoms to about 0.025 eV/Å, and ran climbing-image elastic bands to 0.06, at the one k-point (¼, ¼, ¼) and without the program's default test that a top has only one unstable direction. Its energies are single points with a search for lower electronic states, on a shifted 2×2×2 mesh, with a smooth cutoff centred on 510 eV, and are extrapolated to no smearing. PBEsol and RPBE have the same structures, scaled to the host's volume in that functional, with no relaxation or search of their own, so a very low barrier can come out negative. They start from r²SCAN's state, or for a foreign guest from V to Ni afresh, with a moment on it.", "search": "The learned potential PET-MAD-S 1.6 let the guest fall, up to six times, to any lower state that it found within 2 Å or behind a barrier under 0.3 eV. It then pulled it in up to 16 directions until it rested in a well 2 Å or more away, and relaxed up to six of those paths. r²SCAN ran up to four of the lowest. From r²SCAN's start, another learned potential then made bands to up to 32 points around the guest, and r²SCAN ran up to three of the lowest. Where r²SCAN met a lower start, both searches proposed again from there, for up to six rounds in all. r²SCAN's lowest band from the last start that moves the guest 1.8 Å or more is given, with any that ends in a well preferred. In 2 of the voids a like guest's result pointed to a much lower path or site, so its path, or its whole structure with this guest in its place, was tried too, with more rounds from any lower start. ", "definitions": "The solution energy is the cell's with the guest, less the host's and that of an atom of the guest's element. Where the host relaxed to a lower state once the guest was taken out, that state is the reference (host_settled_by_eV). The barrier is the path's top over its start, and the top over the element is the sum of those two. Any settling of the glass along the path counts in its top and end. Where the guest's resting place includes the chief moves of a still lower state, which the same cell reached once a guest was taken out in another run, that one is the reference (host_settled_in_another_run_by_eV). An element's reference is its crystal, relaxed in each functional: face-centred cubic Ag. A rate is (kT/h) exp(−barrier/kT), with that prefactor assumed, for a guest that is already at the start. It ignores the hop back, and so is no rate of diffusion. Neighbours lie within 0.45 Å of the sum of the two covalent radii. Charges and volumes are Bader's, and are null where the program warned of unstable basins at or beside the guest, and for Be, whose charges proved erratic. Moments are Hirshfeld's, and in a host that is otherwise no magnet a small one on the cell alone may be an artefact. atoms_near lists those within 3.6 Å of the guest, by their x, y and z from it in Å. band is at the one k-point, and gives each image's distance of the guest from its start in Å, and its energy in eV. Of the other bands, an unfinished one was usually stopped as too high, so its top is no saddle, and one to no well ends under 0.05 eV below its top. band's_warnings are the program's own codes. estimated_change_at_a_relaxed_volume_eV comes from the pressures and the bulk modulus, and isn't included in any value.", "lab_check": "This missed its check. It rests on three loose measurements of Cu's activation energy, with a mark of 25% on average. The last probably includes the energy of solution, and our mean top over the element is 58% under it. We found no value that we could use for amorphous Ta–N, Ta–Si–N, Ti–Si–N, W–N or a carbide. In 32 scored cases in metallic glasses the same barrier was on average 53% off, and too low in all. So these single hops' barriers and rates shouldn't be taken for those of long-range diffusion. No solution energy was checked.", "known_errors": "Sites differ, so in nitrides and carbides a case's mean solution energy has a standard error of about 0.24 eV (34% of its typical size), and its mean barrier one of 0.23 eV (18%). In other hosts those are 0.16 eV (26%) and 0.18 eV (16%). A missed path leaves a barrier too high, and a missed site leaves a solution energy too high and usually its barrier too low. A settling of the glass that no run exposed counts as binding, and leaves a solution energy too low. The later rounds of the search lowered the first round's top by over 0.1 eV in 161 of 791 voids. In 5% of hops the motion across the top is chiefly the host's, so the barrier of the guest's own step may differ. In 15 cases, a search twice as hard from another seed moved 90 solution energies by a mean of 0.24 eV (31% of their mean size): 22 down and 14 up by over 0.1 eV, and at worst by 2.0. It moved 88 barriers by a mean of 0.29 eV (22% of their mean size): 22 down and 24 up by over 0.1 eV, and at worst by 2.5. It moved those 15 cases' mean barriers by a mean of 0.16 eV (12% of their mean size). Going from the one k-point to the mesh moved 1309 barriers of voids and vacancies by a mean of 0.05 eV (5% of their mean size), and a 3×3×3 mesh then moved 16 voids' barriers by a mean of 0.02 eV (1% of their mean size). VASP's r²SCAN, on the same structures, differed from 23 barriers by a mean of 0.005 eV (0.5% of their mean size). The test of a top's order left 13 voids' barriers unchanged, 12 of them in metallic glasses. Three more, in trial cells of nitrides, gave no comparison, as the repeat found a lower start. No larger cell was tried.", "the_host": {"cells": "3 periodic cells with no surface, chosen from four or five for a low energy and no strong Bragg peak, though so small a cell can be partly ordered or demixed. Learned potentials quenched them from the melt (NEP89, under 1 GPa, at about 500 K/ps; PET-MAD-S 1.6 at about 200 K/ps), with springs to keep hot anions from pairing. The learned PET-MAD-S 1.6 annealed each briefly and kept whichever of 320 or more local disturbances, swaps of unlike atoms among them, lowered it, and r²SCAN relaxed it to about zero stress. Such a glass can still settle further, and a deposited film can be more porous, less pure or crystalline.", "atoms_in_a_cell": {"N": 56, "Si": 16, "Ta": 40}, "in_r²SCAN_without_spin": {"density_g_cm3": 10.23, "one_cell's_rough_bulk_modulus_GPa": 190, "states_at_the_Fermi_level_per_eV_and_atom": 0.2}}, "over_the_voids": {"top_over_the_element_eV": {"count": 6, "mean": {"r²SCAN": 3.23, "PBEsol": 2.95, "RPBE": 3.07}, "r²SCAN's_range": [2.42, 4.47], "r²SCAN's_standard_error": 0.32, "methods'_agreement_beyond_0.05_eV": {"on_each_member's_sign": {"agree": 6, "disagree": 0}, "on_each_pair's_order": {"agree": 13, "disagree": 1, "too_close_to_tell": 1}}}}, "voids": [{"cell": 1, "doubts": ["Some of these results are doubtful; see the notes after them."], "top_over_the_element_eV": {"r²SCAN": 2.42, "PBEsol": 2.77, "RPBE": 2.49}, "in_r²SCAN": {"start's_distance_from_the_void_Å": 0.8, "at_the_start": {"neighbours": {"N": {"count": 2, "shortest_Å": 2.14, "mean_Å": 2.16}, "Si": {"count": 2, "shortest_Å": 2.74, "mean_Å": 2.82}, "Ta": {"count": 5, "shortest_Å": 2.9, "mean_Å": 3.24}}, "charge_e": 0.43, "volume_Å³": 17.1, "moment_μB": 0.0, "cell's_moment_μB": 0.3, "atoms_near": "N -0.12 1.61 1.39; N 0.47 -1.79 -1.16; Si 1.49 -0.72 -2.18; N -0.76 -1.55 2.29; N 0.67 0.77 -2.70; Ta 1.43 0.67 2.42; Si -2.21 -1.15 1.50; N -2.63 0.49 1.17; N -1.98 -0.19 -2.15; N 2.66 -0.41 1.25; Si -1.79 1.93 1.59; Ta -2.70 1.42 -1.08; N 2.88 0.09 -1.50; Ta 1.18 2.96 0.66; Ta -1.64 -2.10 -2.02; N -2.80 -1.96 0.05; Si 1.21 -3.18 -0.42; Ta 3.24 1.22 0.11"}, "host_atoms_displaced_over_1_Å_at_the_start": {}, "rise_in_the_cell's_pressure_on_insertion_GPa": 0.98, "estimated_change_at_a_relaxed_volume_eV": {"solution_energy": -0.05, "barrier": -0.27}, "at_the_top": {"neighbours": {"N": {"count": 2, "shortest_Å": 2.13, "mean_Å": 2.16}, "Si": {"count": 2, "shortest_Å": 2.85, "mean_Å": 2.91}, "Ta": {"count": 5, "shortest_Å": 2.98, "mean_Å": 3.26}}, "charge_e": 0.45, "volume_Å³": 18.0, "moment_μB": 0.0, "atoms_near": "N -0.15 1.64 1.35; N 0.58 -1.82 -1.10; N -1.82 -0.08 -2.06; Si 1.77 -0.90 -2.04; N -0.67 -1.50 2.34; N 0.97 0.51 -2.65; Ta 1.43 0.80 2.49; Si -2.19 -1.13 1.69; Si -1.81 1.97 1.61; N -2.68 0.50 1.67; N 2.85 -0.12 1.46; Ta -1.62 -2.03 -1.93; N -2.76 -1.82 0.16; Ta 1.16 3.04 0.72; Ta -2.58 1.61 -1.38; N 3.14 -0.46 -1.08; Ta 3.17 1.28 0.00; Si 1.29 -3.17 -0.32"}, "moving_most_across_the_top": "Ta, 4.7 Å from the guest", "at_the_end": {"neighbours": {"N": {"count": 2, "shortest_Å": 2.3, "mean_Å": 2.36}, "Ta": {"count": 7, "shortest_Å": 2.63, "mean_Å": 2.92}}, "charge_e": -0.04, "volume_Å³": 17.1, "moment_μB": 0.0}, "jump_Å": 2.64, "neighbours_left_behind": 7, "other_atoms_that_moved_over_1_Å": ["Ta 2.0", "N 1.2", "Ta 1.2"], "band": [[0.0, 0.0], [0.1, -0.02], [0.0, 0.01], [0.1, 0.62], [0.1, 1.16], [0.1, 0.65], [0.2, 0.01], [0.4, -0.11], [1.3, 0.0], [2.6, 0.14], [2.6, 0.25]], "band's_warnings": ["neb_end_point"], "other_bands'_tops_eV": ["2.31 (unfinished)", "3.62 (unfinished)", "3.86 (unfinished)"], "moved_with_spin": false, "rise_in_the_cell's_pressure_from_start_to_top_GPa": 2.19}, "notes_on_the_results": {"doubts": ["The motion across the top is chiefly that of other atoms, so the barrier of the hopping atom's own step may differ."]}}, {"cell": 1, "doubts": ["Some of these results are doubtful; see the notes after them."], "top_over_the_element_eV": {"r²SCAN": 2.96, "PBEsol": 2.65, "RPBE": 2.67}, "host_settled_by_eV": {"r²SCAN": 0.67}, "in_r²SCAN": {"start's_distance_from_the_void_Å": 0.5, "at_the_start": {"neighbours": {"N": {"count": 3, "shortest_Å": 2.12, "mean_Å": 2.28}, "Si": {"count": 2, "shortest_Å": 2.78, "mean_Å": 2.8}, "Ta": {"count": 7, "shortest_Å": 2.78, "mean_Å": 3.15}}, "charge_e": 0.36, "volume_Å³": 15.7, "moment_μB": 0.0}, "host_atoms_displaced_over_1_Å_at_the_start": {"N": 1}, "rise_in_the_cell's_pressure_on_insertion_GPa": 1.04, "estimated_change_at_a_relaxed_volume_eV": {"solution_energy": 0.04, "barrier": -0.12}, "at_the_top": {"neighbours": {"N": {"count": 3, "shortest_Å": 2.09, "mean_Å": 2.3}, "Si": {"count": 1, "shortest_Å": 2.53, "mean_Å": 2.53}, "Ta": {"count": 4, "shortest_Å": 2.95, "mean_Å": 3.11}}, "charge_e": 0.49, "volume_Å³": 18.0, "moment_μB": 0.0}, "moving_most_across_the_top": "the guest", "at_the_end": {"neighbours": {"N": {"count": 3, "shortest_Å": 2.12, "mean_Å": 2.3}, "Si": {"count": 1, "shortest_Å": 2.61, "mean_Å": 2.61}, "Ta": {"count": 6, "shortest_Å": 2.88, "mean_Å": 3.11}}, "charge_e": 0.33, "volume_Å³": 16.5, "moment_μB": 0.0}, "jump_Å": 4.79, "neighbours_left_behind": 11, "other_atoms_that_moved_over_1_Å": ["Ta 1.6"], "band": [[0.0, 0.0], [0.4, 0.19], [0.6, 0.91], [1.1, 0.32], [1.4, 0.32], [2.3, 0.7], [3.4, 1.14], [4.4, 0.82], [4.6, 0.61], [4.8, 0.48], [4.8, 0.47]], "other_bands'_tops_eV": ["2.21", "2.21", "2.66", "2.33 (unfinished)", "2.65 (unfinished)"], "moved_with_spin": false, "rise_in_the_cell's_pressure_from_start_to_top_GPa": 2.61}, "notes_on_the_results": {"doubts": ["The host settled by 0.7 eV around this guest, so its cell is no longer quite the one that other guests met."]}}, {"cell": 2, "doubts": ["Some of these results are doubtful; see the notes after them."], "top_over_the_element_eV": {"r²SCAN": 2.45, "PBEsol": 1.92, "RPBE": 2.39}, "host_settled_by_eV": {"r²SCAN": 0.68}, "in_r²SCAN": {"start's_distance_from_the_void_Å": 0.2, "at_the_start": {"neighbours": {"N": {"count": 2, "shortest_Å": 2.3, "mean_Å": 2.33}, "Si": {"count": 1, "shortest_Å": 2.6, "mean_Å": 2.6}, "Ta": {"count": 5, "shortest_Å": 2.85, "mean_Å": 3.05}}, "charge_e": 0.22, "volume_Å³": 16.5, "moment_μB": 0.0}, "host_atoms_displaced_over_1_Å_at_the_start": {}, "rise_in_the_cell's_pressure_on_insertion_GPa": 0.8, "estimated_change_at_a_relaxed_volume_eV": {"solution_energy": -0.02, "barrier": -0.03}, "at_the_top": {"neighbours": {"N": {"count": 3, "shortest_Å": 2.2, "mean_Å": 2.46}, "Si": {"count": 2, "shortest_Å": 2.33, "mean_Å": 2.47}, "Ta": {"count": 6, "shortest_Å": 2.83, "mean_Å": 3.11}}, "charge_e": null, "moment_μB": 0.0, "atoms_near": "N 0.32 0.86 2.00; Si 0.23 -0.39 -2.28; N 0.12 -1.88 1.76; N 1.59 2.01 -0.47; Si 2.20 0.57 -1.28; N -2.51 -0.09 1.03; N -1.42 -1.08 -2.15; Ta -1.20 -0.50 2.52; Ta 1.74 -2.36 0.24; Ta -2.87 -1.05 -0.59; Ta 1.68 -0.66 2.70; Ta 0.30 2.24 -2.35; Ta 1.88 2.17 1.61; N 3.44 -0.46 -0.71"}, "moving_most_across_the_top": "the guest", "at_the_end": {"neighbours": {"N": {"count": 2, "shortest_Å": 2.2, "mean_Å": 2.27}, "Si": {"count": 2, "shortest_Å": 2.37, "mean_Å": 2.41}, "Ta": {"count": 6, "shortest_Å": 2.89, "mean_Å": 3.21}}, "charge_e": null, "moment_μB": 0.0}, "jump_Å": 2.21, "neighbours_left_behind": 3, "other_atoms_that_moved_over_1_Å": ["Ta 1.2"], "band": [[0.0, 0.0], [0.4, 0.26], [0.9, 0.74], [1.4, 1.02], [1.7, 0.8], [2.1, 0.68], [2.2, 0.63]], "other_bands'_tops_eV": ["1.02", "2.52 (unfinished)", "2.83 (unfinished)"], "moved_with_spin": false, "rise_in_the_cell's_pressure_from_start_to_top_GPa": 0.52}, "notes_on_the_results": {"doubts": ["The host settled by 0.7 eV around this guest, so its cell is no longer quite the one that other guests met."]}}, {"cell": 2, "doubts": ["Some of these results are doubtful; see the notes after them."], "top_over_the_element_eV": {"r²SCAN": 4.47, "PBEsol": 4.19, "RPBE": 4.26}, "host_settled_in_another_run_by_eV": {"r²SCAN": 1.14}, "in_r²SCAN": {"start's_distance_from_the_void_Å": 0.4, "at_the_start": {"neighbours": {"N": {"count": 4, "shortest_Å": 2.31, "mean_Å": 2.43}, "Si": {"count": 1, "shortest_Å": 2.93, "mean_Å": 2.93}, "Ta": {"count": 7, "shortest_Å": 2.89, "mean_Å": 3.12}}, "charge_e": 0.36, "volume_Å³": 15.1, "moment_μB": 0.0, "atoms_near": "N -0.88 1.99 -0.78; N -0.99 -2.02 -0.84; N 0.60 0.21 2.31; N 1.53 -1.95 0.82; N 1.17 -1.01 -2.13; N 1.85 1.85 0.62; Ta -2.69 -1.01 -0.35; Ta 2.47 0.14 1.53; Si -0.47 -1.47 -2.49; Ta -1.42 -0.09 2.62; N -1.77 -0.25 -2.42; Si -2.17 2.08 0.39; Si -1.36 1.40 -2.36; Ta 1.18 2.55 -1.24; N -1.47 -2.02 1.88; N -1.50 1.98 1.98; Ta -0.23 -3.12 0.68; Ta 2.37 -2.15 -1.03; Ta 0.52 2.51 2.22; N -3.41 1.00 -0.07; N 0.16 1.78 -3.10"}, "host_atoms_displaced_over_1_Å_at_the_start": {"N": 2}, "rise_in_the_cell's_pressure_on_insertion_GPa": 1.33, "estimated_change_at_a_relaxed_volume_eV": {"solution_energy": -0.02, "barrier": -0.16}, "at_the_top": {"neighbours": {"N": {"count": 2, "shortest_Å": 2.12, "mean_Å": 2.13}, "Si": {"count": 1, "shortest_Å": 2.3, "mean_Å": 2.3}, "Ta": {"count": 6, "shortest_Å": 2.68, "mean_Å": 2.86}}, "charge_e": -0.09, "volume_Å³": 16.0, "moment_μB": 0.0, "atoms_near": "N -1.16 -1.56 -0.86; N 0.43 1.88 -0.89; Si 1.95 -0.52 1.10; Ta 0.00 -2.63 0.52; Ta -1.19 2.39 0.30; N -0.41 1.61 2.17; Ta -1.11 -0.18 -2.54; Ta -0.05 -0.52 2.79; Ta 1.68 0.98 -2.24; N -2.12 1.34 -1.61; N 0.96 -1.18 -2.57; N 2.48 1.17 1.30; Ta 2.48 -1.79 -0.93; N -1.01 -2.17 2.32; Si -2.85 -1.75 -0.99"}, "moving_most_across_the_top": "N, 5.7 Å from the guest", "at_the_end": {"neighbours": {"N": {"count": 2, "shortest_Å": 2.16, "mean_Å": 2.19}, "Si": {"count": 1, "shortest_Å": 2.31, "mean_Å": 2.31}, "Ta": {"count": 6, "shortest_Å": 2.67, "mean_Å": 2.81}}, "charge_e": -0.32, "volume_Å³": 16.5, "moment_μB": 0.0}, "jump_Å": 3.05, "neighbours_left_behind": 9, "other_atoms_that_moved_over_1_Å": ["Si 1.4"], "band": [[0.0, 0.0], [0.0, 0.96], [0.1, 1.07], [0.3, 0.94], [1.1, 1.38], [1.8, 1.99], [2.6, 2.12], [2.8, 2.23], [2.8, 2.48], [2.9, 2.32], [3.0, 2.04]], "other_bands'_tops_eV": ["2.60", "2.70", "2.93", "2.39 (to no well)", "2.39 (to no well)", "3.26 (unfinished)", "4.48 (unfinished)", "2.73 (unfinished)"], "proposed_paths_that_gave_no_band": 1, "moved_with_spin": false, "rise_in_the_cell's_pressure_from_start_to_top_GPa": 1.89}, "notes_on_the_results": {"doubts": ["The motion across the top is chiefly that of other atoms, so the barrier of the hopping atom's own step may differ."]}}, {"cell": 3, "in_r²SCAN": {"start's_distance_from_the_void_Å": 0.2, "at_the_start": {"neighbours": {"N": {"count": 3, "shortest_Å": 2.31, "mean_Å": 2.47}, "Si": {"count": 2, "shortest_Å": 2.47, "mean_Å": 2.63}, "Ta": {"count": 4, "shortest_Å": 2.8, "mean_Å": 2.86}}, "charge_e": 0.04, "volume_Å³": 16.6, "moment_μB": 0.0, "cell's_moment_μB": 0.5}, "host_atoms_displaced_over_1_Å_at_the_start": {}, "rise_in_the_cell's_pressure_on_insertion_GPa": 1.22, "estimated_change_at_a_relaxed_volume_eV": {"solution_energy": -0.04, "barrier": -0.15}, "at_the_top": {"neighbours": {"N": {"count": 3, "shortest_Å": 2.06, "mean_Å": 2.39}, "Si": {"count": 1, "shortest_Å": 2.23, "mean_Å": 2.23}, "Ta": {"count": 8, "shortest_Å": 2.7, "mean_Å": 3.24}}, "charge_e": 0.08, "volume_Å³": 16.2, "moment_μB": 0.0, "atoms_near": "N 0.30 1.87 0.82; Si -1.76 -1.34 -0.27; N 1.02 -1.64 -1.61; N 1.55 1.07 -1.81; Ta 2.55 -0.46 -0.78; N 2.56 -0.13 1.17; Ta -1.65 -0.85 2.22; N -1.58 1.77 -1.85; N -0.26 0.55 3.05; Ta 1.67 1.31 2.34; Ta -1.31 2.14 2.03; Si 0.31 -2.64 1.98; Ta -2.24 0.02 -2.47; Ta 0.13 2.18 -2.70; Ta -0.62 -2.92 -1.86; N -2.74 2.15 0.55; Ta -3.56 0.29 0.33"}, "moving_most_across_the_top": "the guest", "at_the_end": {"neighbours": {"N": {"count": 3, "shortest_Å": 2.14, "mean_Å": 2.35}, "Si": {"count": 1, "shortest_Å": 2.36, "mean_Å": 2.36}, "Ta": {"count": 8, "shortest_Å": 2.68, "mean_Å": 3.03}}, "charge_e": -0.24, "volume_Å³": 16.1, "moment_μB": 0.0}, "jump_Å": 4.22, "neighbours_left_behind": 8, "other_atoms_that_moved_over_1_Å": ["Si 1.1"], "band": [[0.0, 0.0], [0.8, 0.53], [1.3, 0.67], [1.5, 0.97], [1.6, 1.52], [1.8, 1.49], [2.4, 1.58], [3.1, 1.87], [4.0, 1.41], [4.1, 1.25], [4.2, 1.07]], "other_bands'_tops_eV": ["2.03", "2.03", "2.46 (unfinished)", "2.98 (unfinished)"], "moved_with_spin": false, "rise_in_the_cell's_pressure_from_start_to_top_GPa": 1.55}}, {"cell": 3, "in_r²SCAN": {"start's_distance_from_the_void_Å": 1.6, "at_the_start": {"neighbours": {"N": {"count": 2, "shortest_Å": 2.2, "mean_Å": 2.22}, "Si": {"count": 2, "shortest_Å": 2.4, "mean_Å": 2.58}, "Ta": {"count": 4, "shortest_Å": 2.8, "mean_Å": 3.01}}, "charge_e": 0.16, "volume_Å³": 16.8, "moment_μB": 0.0, "atoms_near": "N 0.18 -1.66 1.44; N -0.69 -1.25 -1.71; Si 0.09 2.28 -0.74; N 2.14 1.48 0.37; Si -1.14 -0.98 2.30; N -2.37 -0.14 1.39; Ta -0.79 0.75 -2.58; Ta 1.14 -2.80 0.22; Ta 0.86 2.01 2.17; Ta -2.51 1.81 -0.34; Si 2.91 0.28 1.25; N 2.78 -1.36 0.75; N -0.63 0.43 3.23; N 2.00 0.24 2.72; N -2.88 0.40 -1.90"}, "host_atoms_displaced_over_1_Å_at_the_start": {}, "rise_in_the_cell's_pressure_on_insertion_GPa": 1.86, "estimated_change_at_a_relaxed_volume_eV": {"solution_energy": -0.09, "barrier": -0.1}, "at_the_top": {"neighbours": {"N": {"count": 2, "shortest_Å": 2.4, "mean_Å": 2.42}, "Si": {"count": 3, "shortest_Å": 2.37, "mean_Å": 2.65}, "Ta": {"count": 4, "shortest_Å": 2.86, "mean_Å": 2.95}}, "charge_e": -0.03, "volume_Å³": 16.6, "moment_μB": 0.0, "atoms_near": "Si 0.62 0.89 -2.10; N -0.84 -0.82 2.10; N 1.98 -0.58 1.29; N 0.20 -2.64 0.19; Si -1.18 -2.14 1.04; N -2.35 -1.26 0.06; N 2.27 0.27 -1.46; N -0.69 1.93 1.99; Ta -2.33 0.53 1.58; Ta 1.25 2.10 1.57; Si 2.85 -0.65 -0.20; Ta -2.38 0.65 -1.60; N 1.10 2.74 -0.24; Ta -0.98 2.88 -0.40; N -2.70 1.83 0.17"}, "moving_most_across_the_top": "Ta, 2.9 Å from the guest", "at_the_end": {"neighbours": {"N": {"count": 3, "shortest_Å": 2.29, "mean_Å": 2.32}, "Si": {"count": 2, "shortest_Å": 2.65, "mean_Å": 2.81}, "Ta": {"count": 4, "shortest_Å": 2.89, "mean_Å": 3.05}}, "charge_e": 0.34, "volume_Å³": 16.9, "moment_μB": 0.0}, "jump_Å": 2.85, "neighbours_left_behind": 6, "other_atoms_that_moved_over_1_Å": ["Ta 2.7", "Ta 1.2", "N 1.0", "N 1.0"], "band": [[0.0, 0.0], [0.1, 0.14], [0.3, 0.32], [0.7, 0.71], [1.3, 1.06], [1.7, 2.16], [1.9, 2.05], [2.1, 1.95], [2.4, 1.72], [2.5, 1.59], [2.9, 1.43]], "other_bands'_tops_eV": ["2.18", "2.41", "2.42 (unfinished)", "2.54 (unfinished)", "3.30 (unfinished)", "3.57 (unfinished)", "3.93 (unfinished)"], "moved_with_spin": false, "rise_in_the_cell's_pressure_from_start_to_top_GPa": 0.9}}], "run_times": ["a search for paths on the learned potential PET-MAD-S 1.6 (113 atoms): 4,333 s on 16 vCPUs (AMD EPYC).", "r²SCAN relaxations and elastic bands in our DFT code, for a guest in a void, 14 runs (113 atoms): 29 to 132 s each on one H200.", "searches for saddles and their ends with a learned potential, and not DFT, 6 runs (113 atoms): 49 to 104 s each on one shared H100.", "searches for lower electronic states, and single points in r²SCAN, PBEsol and RPBE, in our DFT code, 9 runs (112 to 113 atoms): 38 to 154 s each on one H200.", "a search for paths on the learned potential PET-MAD-S 1.6, 2 runs (113 atoms): 1,635 to 2,701 s each on 4 vCPUs (AMD EPYC).", "r²SCAN relaxations and elastic bands in our DFT code, for a guest in a void, 5 runs (113 atoms): 23 to 59 s each on one H100.", "searches for lower electronic states, and single points in r²SCAN, PBEsol and RPBE, in our DFT code, 2 runs (112 to 113 atoms): 43 to 113 s each on one H100.", "searches for lower electronic states, and single points in r²SCAN, PBEsol and RPBE, in our DFT code (113 atoms): 2,358 s on 16 vCPUs (AMD EPYC).", "r²SCAN relaxation of an element's crystal in our DFT code (1 atoms): 8 s on 8 vCPUs (AMD EPYC).", "PBEsol relaxation of an element's crystal in our DFT code (1 atoms): 6 s on 8 vCPUs (AMD EPYC).", "RPBE relaxation of an element's crystal in our DFT code (1 atoms): 7 s on 8 vCPUs (AMD EPYC)."]}